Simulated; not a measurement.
{"formula": "MnSO4", "space_group": "Cmcm", "property": "relaxed structure and ground state", "method": {"name": "revPBE", "program": "dft", "in_general": "The crystal is relaxed with density functional theory in a plane-wave PAW code, using revPBE, a GGA functional, with spin. DFT starts from a learned potential's guess (PET-MAD or PET-OMat) where that lies near the starting structure, and from the starting structure too where the guess goes far. A few collinear magnetic orders are tried wherever a moment survives, and the relaxation keeps the starting symmetry unless such an order lowers it. All this is at 0 K, for perfectly ordered crystals, without zero-point energy, spin–orbit coupling, a Hubbard U or long-range dispersion forces."}, "values": {"volume_Å3_per_atom": 13.18, "density_g_per_cm3": 3.17, "formation_energy_eV_per_atom": -1.288, "band_gap_eV": 2.65, "least_direct_gap_eV": 2.72, "magnetic_order": "antiferromagnetic", "net_spin_moment_μB_per_formula_unit": 0.0, "largest_atomic_spin_moment_μB": 4.15}, "structure": {"cell": {"a": 5.385, "b": 8.285, "c": 7.089}, "sites": [["Mn", "4a", 0, 0, 0], ["S", "4c", 0, 0.3446, 0.25], ["O", "8f", 0, 0.2453, 0.0757], ["O", "8g", 0.2292, 0.4514, 0.25]], "relaxed_in": "revPBE", "starting_structure": "a measured one from the Crystallography Open Database", "before_relaxation": {"space_group": "Cmcm", "cell": {"a": 5.267, "b": 8.046, "c": 6.848}, "sites": [["Mn", "4a", 0, 0, 0], ["S", "4c", 0, 0.35, 0.25], ["O", "8f", 0, 0.25, 0.058], ["O", "8g", 0.25, 0.469, 0.25]]}}, "measured": ["Measured at an unlisted temperature: a = 5.267 Å, b = 8.046 Å and c = 6.848 Å (Neues Jahrbuch für Mineralogie. Monatshefte, page 210, 1958; COD 1538523). The relaxed volume is 9.0% larger. In the measured cell, the relaxed fractional coordinates put every atom within 0.18 Å of its measured place. One S atom's 4 nearest O in the measured crystal lie at a mean of 1.58 Å, and in the relaxed one the same atoms lie at a mean of 1.50 Å. Either the calculation or the measurement may be at fault, since published coordinates are often much less sure than the cell."], "notes_on_the_results": {"notes": ["Relaxed MnSO₄: space group Cmcm, 12 atoms in the primitive cell, 13.18 Å³ per atom, 3.17 g/cm³", "Neighbours: Mn has 6 O (2 at 2.10 and 4 at 2.33 Å) [MnO₆ octahedron, uneven bonds, angles 77 to 103°]. S has 4 O (2 at 1.48 and 2 at 1.52 Å). O1 has 1 S at 1.48 Å and 1 Mn at 2.10 Å (S–O–Mn 138°). O2 has 1 S at 1.52 Å and 2 Mn at 2.33 Å. The shortest Mn–Mn distance is 3.54 Å.", "Formation energy: −1.288 eV per atom, from α-Mn (space group I-43m, taken as ferrimagnetic, unlike the real metal), orthorhombic S₈ (space group Fddd) and O₂ molecules.", "Magnetism: antiferromagnetic, with no net moment. Spins are opposed in all of the Mn–Mn pairs at 3.54 Å and in none at 4.94 Å. The spins form alternating (001) layers, 3.5 Å apart. The moments within atomic spheres, whose radii are about 0.4 of each atom's shortest bond and so grow with it, are Mn ±4.15 μB.", "This is the lowest state found from nine collinear starts. On the structure relaxed from parallel spins, rougher runs with fewer k-points give the states these energies in meV per Mn, by the share of Mn–Mn pairs that are opposed: this order (all at 3.54 Å and none at 4.94 Å), −14.1; all at 3.54 Å and half at 4.94 Å, −12.3; half at 3.54 Å and half at 4.94 Å, −9.8; none at 3.54 Å and all at 4.94 Å, −8.9; parallel, 0. With the full k-points, and relaxed only where that promised a gain, this state lies 14.1 meV per Mn below parallel spins. Relaxing this order promised next to no gain, so its structure is the one to which the parallel start relaxed. The list leaves out further states, from −7.7 up.", "Band gap (revPBE): 2.65 eV, indirect, from the zone-boundary point k = (0.5, 0.5, 0.5) to the zone-boundary point k = (0, 1, 0.5). The least direct gap is 2.72 eV, at the zone-boundary point k = (0, 1, 0.5). Here k is in the reciprocal axes of the conventional cell."]}, "run_times": {"this_calculation": ["revPBE single point, 14 runs (spin-polarised): from 5 s (12 atoms, 48 k-points, light settings) to 16 s (12 atoms, 240 k-points) on 4 vCPUs (AMD EPYC), summing to 1.9 min.", "revPBE relaxation (12 atoms, 60 k-points, spin-polarised, 7 steps): 12 s on 4 vCPUs (AMD EPYC).", "revPBE single point with band energies, 2 runs (12 atoms, 240 k-points, spin-polarised): 6 s (bands at 53 k-points) and 9 s (bands at 130 k-points) on 16 vCPUs (AMD EPYC).", "revPBE single point with band energies (12 atoms, 240 k-points, bands at 10 k-points, spin-polarised): 14 s on 4 vCPUs (AMD EPYC).", "Together these used 13 vCPU-minutes."]}}